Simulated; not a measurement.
{"formula": "HgGeSe", "space_group": "Pmn2_1", "property": "band gap under pressure", "method": {"name": "r²SCAN+rVV10, from cells of slightly less and more volume with the shape and atoms relaxed, at 0 K", "program": "dft", "known_error": "In our tests of r²SCAN on nine mostly stiff crystals without moments, the gap's dE/d ln V was on average 1.0 eV from the measured one and its dE/dP 7 meV per GPa, though a soft crystal's error per GPa can be many times that."}, "notes": ["The slopes leave out spin–orbit coupling, which can change them."], "caution": "Some of these results are doubtful; see the notes after them.", "structure": {"cell": {"a": 3.644, "b": 7.457, "c": 5.806}, "sites": [["Hg", "2a", 0, 0.0284, 0], ["Ge", "2a", 0, 0.6318, 0.353], ["Se", "2a", 0, 0.6026, 0.7954]], "relaxed_in": "r²SCAN+rVV10", "starting_structure": "a calculated one from the Alexandria database"}, "values": {"gap_slope_with_pressure_meV_per_GPa": -227, "gap_slope_with_log_volume_eV": 5.3, "least_direct_gap_slope_with_log_volume_eV": 2.68, "hydrostatic_bulk_modulus_GPa": 23.3}, "ground_state": {"method": "r²SCAN+rVV10", "program": "dft", "energy_above_hull_meV_per_atom": 83, "band_gap_eV": 0.43, "band_gap_with_spin_orbit_eV": 0.34, "magnetic_order": "none"}, "notes_on_the_results": {"notes": ["With 2% less and more volume (steps of 0.02 in ln V), and the shape and atoms relaxed, the pressure changes by +0.50 and −0.43 GPa, which is a bulk modulus of 23.3 GPa. Each 1% of volume changes a by 0.18%, b by 0.62% and c by 0.20%.", "The r²SCAN+rVV10 gap changes by −109 meV when squeezed and by +103 meV when stretched, so dE/d ln V is 5.30 eV and dE/dP is −227.5 meV per GPa.", "The least direct gap changes by −58 meV when squeezed and by +49 meV when stretched, so its dE/d ln V is 2.68 eV and its dE/dP is −115.0 meV per GPa.", "In this method a strain lowers the structure's energy, so it is mechanically unstable, and these results are for it with its symmetry kept.", "The remaining notes are on the crystal's structure and ground state.", "The crystal's relaxation moved far from the starting structure.", "Another structure of this formula, one from Alexandria in space group P2_1/m, lies 12 meV per atom below the crystal.", "In r²SCAN+rVV10, a gap as narrow as this crystal's is often half the real one, or less."]}, "run_times": {"this_property": ["r²SCAN+rVV10 relaxation in a fixed cell, 8 runs (6 atoms, 240 k-points): from 7 s (1 step) to 21 s (6 steps) on 16 vCPUs (AMD EPYC), summing to 1.7 min.", "r²SCAN+rVV10 single point with band energies, 3 runs (6 atoms, 144 k-points): from 20 s to 21 s (both of those: bands at 61 k-points) on 4 vCPUs (AMD EPYC), summing to 61 s.", "Together these used 31 vCPU-minutes."]}}